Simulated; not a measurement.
{"formula": "AgIrS2", "space_group": "P2/c", "property": "band gap", "method": {"name": "HSE06, without phonons or spin–orbit coupling, but for the values that name the coupling", "program": "dft", "known_error": "In our tests on nine compounds of Pd, Pt or Ir without moments, none an oxide, fluoride or chloride, HSE06 missed the measured gap by 0.3 eV on average, either way."}, "notes": ["In our tests on eight semiconductors of Ru or Ir, HSE06's gaps were 0.3 eV wider than measured on average, and r²SCAN's were the nearer in six.", "HSE06's band edges were sought on its k-mesh, at points where the ground state's bands lie at or near their edges, and where its own levels pointed to a narrower gap. So a place that symmetry doesn't fix is usually taken from those bands, and is only rough.", "The change that spin–orbit coupling makes to the gap is from HSE06 made self-consistent with it.", "Coordinates of k are in the reciprocal axes of the conventional cell."], "caution": "The crystal's structure or ground state is in some doubt; see the notes after the results.", "values": {"band_gap_eV": 1.58, "gap_type": "indirect", "valence_top_at": "zone-boundary point k = (0, 0.5, 0)", "conduction_bottom_at": "near k = (0.41, 0, 0.4)", "least_direct_gap_eV": 1.76, "least_direct_gap_at": "zone-boundary point k = (0, 0.5, 0)", "band_gap_with_spin_orbit_eV": 1.64, "least_direct_gap_with_spin_orbit_eV": 1.77}, "structure": {"cell": {"a": 6.953, "b": 3.572, "c": 6.21, "beta": 99.47}, "sites": [["Ag", "2a", 0, 0, 0], ["Ir", "2f", 0.5, 0.2482, 0.25], ["S", "4g", 0.3282, 0.2426, 0.5504]], "relaxed_in": "r²SCAN", "starting_structure": "a calculated one from the Alexandria database"}, "ground_state": {"method": "r²SCAN", "program": "dft", "energy_above_hull_meV_per_atom": 32, "band_gap_eV": 0.83, "band_gap_with_spin_orbit_eV": 0.88, "magnetic_order": "none"}, "notes_on_the_results": {"notes": ["The remaining notes are on the crystal's structure and ground state.", "The crystal lies 32 meV per atom above another structure of this formula, one from Alexandria in space group P2_1/m."]}, "run_times": {"this_property": ["HSE06 single point with band energies, 2 runs (8 atoms): 12 s (30 k-points, bands at 2 k-points) and 38 s (120 k-points, bands at 7 k-points) on 16 vCPUs (Intel Xeon).", "HSE06+SOC single point with band energies (8 atoms, 30 k-points, bands at 2 k-points): 58 s on 16 vCPUs (Intel Xeon).", "Together these used 29 vCPU-minutes."]}}